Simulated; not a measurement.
{"formula": "Tb5Sb3", "space_group": "P6_3/mcm", "property": "altermagnetism and spin splitting", "method": {"name": "r²SCAN+rVV10", "program": "our DFT code", "known_error": "Its classing of a given order agreed with a second analysis for all 137 antiferromagnets in our tests, so it is as sure as the calculated order and structure."}, "notes": ["The values leave out spin–orbit coupling.", "The remaining notes are on the crystal's structure and ground state.", "Tb is calculated as trivalent, with its 4f electrons held in the core, so their moment and levels are left out. Its PAW file is pslibrary's, regenerated with an added f projector that was set by agreement with VASP.", "The ground state's values with spin–orbit coupling are our DFT code's without it, plus the changes that VASP finds in r²SCAN, since our DFT code can't add it with our PAW files that hold 4f electrons in the core."], "caution": "The crystal's structure or ground state is in some doubt; see the notes after the results.", "values": {"is_altermagnet_without_4f_moments": false, "largest_spin_moment_within_a_sphere_without_4f_moments_μB": 0.18}, "structure": {"cell": {"a": 8.967, "c": 6.272}, "sites": [["Tb", "4d", "1/3", "2/3", 0], ["Tb", "6g", 0.2483, 0, 0.25], ["Sb", "6g", 0.6128, 0, 0.25]], "relaxed_in": "r²SCAN+rVV10", "starting_structure": "a calculated one from the Materials Project"}, "ground_state": {"method": "r²SCAN+rVV10", "program": "our DFT code", "energy_above_hull_meV_per_atom": 0, "magnetic_order_without_4f_moments": "antiferromagnetic", "kind_of_order_is_decided_in_this_method": false}, "notes_on_the_results": {"notes": ["In the calculated order, spins are parallel out to 3.14 Å, and opposed in all of the Tb1–Tb1 pairs at 5.18 Å and in all at 6.05 Å. An element's sites are numbered as they come in the structure. The real crystal's pattern can be another.", "It isn't an altermagnet, since an inversion takes one spin's atoms to the other's, which makes the two spins' bands the same at every k-point. None of the orders that were searched is one.", "The class leaves out the moments of the 4f electrons that are held in the core, and so holds only while those have no order of their own. It has no other spins that could order above them, so the real order is theirs, and may be of another class.", "The remaining notes are on the crystal's structure and ground state.", "Learned potentials relaxed some other structures of this formula and put them higher, and DFT didn't calculate them, so one may still be lower.", "The magnetic order is undecided, since the lowest states are too close to rank with confidence. DFT often gives a metal weak moments, outside its 4f shells, that the real one lacks, so this one's may not be real. In the real crystal, ordered 4f spins can induce such weak moments, and set their order."]}}